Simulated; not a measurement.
{"formula": "EuMo6S8", "space_group": "R-3", "property": "magnetic ground state among collinear orders", "method": {"name": "r²SCAN", "program": "dft", "known_error": "On compounds whose moments are Eu's in our tests, it told rightly whether a magnet has a net moment or is an antiferromagnet in 40 of 65, gave a net moment to 25 of the 51 antiferromagnets, and gave moments to all 6 that have no magnetic order. Its competing phases and elements may have used one too. Put on one zero, their energies agreed within 0.13 meV per atom in nine of ten, but about one magnetic run in fifty ended in another state."}, "notes": ["The moments are spins alone, and a site's is that within a sphere whose radius is about 0.4 of its atom's shortest bond.", "The polarisation is averaged over about 0.1 eV.", "Eu's filled 4f levels lie too high, and can add states of one spin at the Fermi level, so the polarisation may be far too large.", "r²SCAN puts Eu's filled 4f levels too high, which narrows the gap of a compound of divalent Eu or closes it, and its volume can be 5% too small.", "r²SCAN can choose the wrong magnetic order in a metal."], "caution": "Some of these results are doubtful; see the notes after them.", "values": {"magnetic_order": "ferromagnetic", "kind_of_order_is_decided_in_this_method": false, "net_moment_μB_per_formula_unit": 6.09, "magnetisation_T": 0.25, "site_moments_μB": {"Eu": 6.64, "Mo": [0.01, -0.09]}, "spin_polarisation_at_fermi_level_percent": 32, "list_of_orders": [{"order": "spins opposed in all of the Eu–Eu pairs at 6.53 Å and all at 6.58 Å", "energy_meV_per_magnetic_atom": -1.6}, {"order": "spins opposed in none of the Eu–Eu pairs at 6.53 Å and half at 6.58 Å", "energy_meV_per_magnetic_atom": -1.2}, {"order": "spins opposed in all of the Eu–Eu pairs at 6.53 Å and none at 6.58 Å", "energy_meV_per_magnetic_atom": -0.5}, {"order": "parallel spins", "energy_meV_per_magnetic_atom": 0}]}, "structure": {"cell": {"a": 9.221, "c": 11.525}, "sites": [["Eu", "3a", 0, 0, 0], ["Mo", "18f", 0.0152, 0.1729, 0.404], ["S", "6c", 0, 0, 0.2439], ["S", "18f", 0.0057, 0.3764, 0.2507]], "relaxed_in": "r²SCAN", "starting_structure": "a calculated one from the Materials Project"}, "ground_state": {"method": "r²SCAN", "program": "dft", "energy_above_hull_meV_per_atom": 0}, "notes_on_the_results": {"notes": ["By their coarse meshes of k-points, the list's energies can be several meV off.", "The magnetic order is undecided, since the lowest states are too close to rank with confidence. One of them has a net moment of 0.4 μB per formula unit, and the values are for another.", "This is the lowest state found from 11 collinear starts. The list's distances and energies, per Eu, are from rougher runs with fewer k-points, on one structure close to the final one. With the two compared states relaxed and with the full k-points, the best other state lies 2.5 meV per Eu higher.", "A distortion to a lower symmetry strains the crystal by up to 0.7% and shifts atoms by up to 0.02 Å, which is averaged out in the structure that is given.", "The ground state's Fermi level lies about 0.5 eV below a gap of about 1.1 eV, with 2 holes between them for every 15 atoms. It isn't a half-metal: the minority spin has a gap of 1.32 eV, but the Fermi level lies 0.25 eV below it."]}}